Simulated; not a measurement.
{"formula": "Sr6Bi2PS", "space_group": "P2_1/c", "property": "band gap", "method": {"name": "HSE06, without phonons or spin–orbit coupling", "program": "dft", "known_error": "In our tests HSE06 left no gap in two magnets that are measured to have one of about 1 eV or more."}, "notes": ["The calculation keeps the crystal's symmetry, so it could miss a gap that needs orbitals or charges to order, or atoms to pair."], "caution": "The crystal's structure or ground state is in some doubt; see the notes after the results.", "values": {"band_gap_eV": 0.0}, "structure": {"cell": {"a": 7.568, "b": 8.566, "c": 13.406, "beta": 124.23}, "sites": [["Sr", "4e", 0.1314, 0.041, 0.2495], ["Sr", "4e", 0.2362, 0.6948, 0.0572], ["Sr", "4e", 0.3775, 0.1885, 0.0583], ["Bi", "4e", 0.2891, 0.0921, 0.7479], ["P", "2a", 0, 0, 0], ["S", "2d", 0.5, 0, 0.5]], "relaxed_in": "r²SCAN+rVV10", "starting_structure": "a calculated one from the Alexandria database"}, "ground_state": {"method": "r²SCAN+rVV10", "program": "dft", "energy_above_hull_meV_per_atom": 86, "band_gap_eV": 0.0, "band_gap_with_spin_orbit_eV": 0.0, "magnetic_order": "ferromagnetic", "kind_of_order_is_decided_in_this_method": false}, "notes_on_the_results": {"notes": ["Neither spin has a gap at the Fermi level in HSE06.", "The remaining notes are on the crystal's structure and ground state.", "DFT often gives a metal weak moments that the real one lacks, so this one's may not be real."]}, "run_times": {"this_property": ["HSE06 single point with band energies (20 atoms, 18 k-points, bands at 9 k-points, spin-polarised): 97 s on 32 vCPUs (Intel Xeon)."]}}